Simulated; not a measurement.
{"formula": "Y2CrRuO7", "space_group": "Imma", "property": "Bader charges", "method": {"name": "r²SCAN+U (U = 1 eV on Cr), with Bader's analysis of the density", "program": "our DFT code", "known_error": "In our tests on over 100 crystals, our DFT code's and VASP's mean charges of an element differed by 0.01 e in the median, and by about 0.3 e at most, in perchlorates, where our DFT code's match a calculation with all the electrons."}, "notes": ["Sites are numbered by element in the order of the structure's list, and are given only where an element's atoms differ by 0.05 e or more.", "A Bader charge is not an oxidation state: in a salt it's usually smaller, and in an alloy it also counts how the atoms share the space.", "Our own script averages the atoms' charges, and gives any maximum of the density on a bond between two like atoms of a non-metal or metalloid to those atoms.", "Electrons between the atoms, as in an electride, count as an atom's unless the density has a maximum there.", "The remaining notes are on the crystal's structure and ground state.", "r²SCAN+U can choose the wrong magnetic order, or give one to a crystal that really has none."], "caution": "The crystal's structure or ground state is in some doubt; see the notes after the results.", "structure": {"cell": {"a": 7.116, "b": 7.151, "c": 10.088}, "sites": [["Y", "4a", 0, 0, 0], ["Y", "4c", 0.25, 0.25, 0.25], ["Cr", "4d", 0.25, 0.25, 0.75], ["Ru", "4b", 0, 0, 0.5], ["O", "4e", 0, 0.25, 0.1268], ["O", "4e", 0, 0.25, 0.4184], ["O", "4e", 0, 0.25, 0.836], ["O", "16j", 0.2033, 0.0417, 0.6252]], "relaxed_in": "r²SCAN+U (U = 1 eV on Cr)", "starting_structure": "a guess, made by putting other elements into another crystal's structure, and relaxing or resizing it with learned potentials"}, "values": {"mean_charges_e": {"Y": 2.26, "Cr": 1.94, "Ru": 2.13, "O": -1.23}, "charges_of_unlike_sites_e": {"O1": -1.45, "O2": -1.13, "O3": -1.29, "O4": -1.18}, "mean_basin_volumes_Å3": {"Y": 12.1, "Cr": 7.7, "Ru": 10.1, "O": 12.3}}, "ground_state": {"method": "r²SCAN+U", "program": "our DFT code", "energy_above_hull_meV_per_atom": 0, "magnetic_order": "ferrimagnetic"}, "notes_on_the_results": {"notes": ["The remaining notes are on the crystal's structure and ground state.", "The crystal comes out as a metal with its U, which suits insulators: a U favours moments, and an order of charges or orbitals that would open a gap can be missed.", "The ground state leaves out spin–orbit coupling, which is strong on Ru, and can change or remove the moments, and with them the order and any gap."]}, "run_times": {"this_property": ["Our DFT code, r²SCAN+U single point with Bader charges (22 atoms, 384 k-points, spin-polarised): 66 s on 16 vCPUs (AMD EPYC)."]}}